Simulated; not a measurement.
{"formula": "BaZr0.476Ti0.524O3", "space_group": "Pm-3m", "property": "random alloy", "of": {"alloy": "BaZr1-xTixO3", "x": 0.524}, "method": {"name": "r²SCAN on a special quasirandom cell of 105 atoms, at 0 K and without the entropy of mixing; the gap is HSE06's without spin–orbit coupling, self-consistent on one k-point, plus what a dense mesh adds in the end members, and with degenerate band edges averaged", "program": "The DFT code, and icet 4.0 for the arrangement", "known_error": "In our tests on 35 oxides of early transition metals to which it gave over 4 eV, HSE06's gap was always wider than the measured one, mostly an edge of absorption, by 1.0 eV on average; in 15 alloys, mostly of tetrahedral semiconductors, its bowing was 0.2 eV off on average."}, "notes": ["The gap with spin–orbit coupling is HSE06's, less the 0.02 eV that the coupling takes from the end members' gaps in r²SCAN, in proportion.", "The distances are means over each shared site's 6 nearest atoms."], "caution": "Some of these results are doubtful; see the notes after them.", "values": {"band_gap_eV": 4.03, "band_gap_with_spin_orbit_eV": 4.01, "gap_type": "indirect", "valence_top_at": "R", "conduction_bottom_at": "Γ", "least_direct_gap_eV": 4.27, "bowing_at_this_x_eV": -0.42, "end_members_gaps_in_this_structure_eV": {"BaZrO3": 4.69, "BaTiO3": 3.22}, "mixing_energy_meV_per_atom": 1.9, "interaction_parameter_eV_per_shared_site": 0.039, "formation_energy_eV_per_atom": -3.491, "density_g_per_cm3": 6.09, "volume_Å3_per_atom": 13.85, "volume_above_vegards_law_percent": 0.9, "mean_nearest_neighbour_distances_Å": {"Zr–O": 2.1, "Ti–O": 2.02}}, "structure": {"cell": {"a": 4.106}, "sites": [["Ba", "1a", 0, 0, 0], [{"Zr": 0.476, "Ti": 0.524}, "1b", 0.5, 0.5, 0.5], ["O", "3c", 0, 0.5, 0.5]], "relaxed_in": "r²SCAN", "starting_structure": "one between the relaxed BaZrO3 and BaTiO3, both begun in the structure of BaZrO3, which is a measured one from the Crystallography Open Database"}, "ground_state": {"method": "r²SCAN", "program": "dft", "energy_above_hull_meV_per_atom": 6}, "notes_on_the_results": {"notes": ["The gap lies 0.1 eV above the line between the end members', which may come from a distortion that they weren't free to make, or from so small a cell's lack of the clusters that would narrow it. The bowing is in the same doubt.", "By a learned potential, BaTiO3 would distort in this structure and gain 8 meV per atom. Its energy and volume leave that out, while the alloy's cell was free to distort, so the mixing energy may be too low, and the departure from Vegard's law may be the distortion's.", "Among measured and predicted phases the hull is of BaTiO3 (R3m) and BaZrO3 (Pm-3m), and lies 4 meV per atom below the end members in this structure, from which the mixing energy is taken.", "The structure is the supercell's average, in BaZrO3's symmetry, and the atoms lie up to 0.17 Å from its sites. A learned potential took the relaxation's first steps, and DFT finished it.", "The formation energy is relative to bcc Ba, ω-Ti (lower in r²SCAN than its usual form), ω-Zr (lower in r²SCAN than its usual form) and O₂ molecules."]}, "run_times": {"this_property": ["r²SCAN single point, 6 runs (5 atoms): from 3 s (500 k-points) to 8 s (168 k-points) on 4 vCPUs (AMD EPYC), summing to 35 s.", "r²SCAN relaxation, 2 runs (5 atoms, 128 k-points, 4 steps): 3 to 7 s each on 4 vCPUs (AMD EPYC).", "r²SCAN relaxation (105 atoms, 2×2×2 k-mesh, 7 steps): 1.8 min on 16 vCPUs (AMD EPYC).", "r²SCAN single point with band energies, 6 runs (5 atoms): from 2 s (128 k-points, bands at 4 k-points) to 9 s (128 k-points, bands at 49 k-points) on 4 vCPUs, summing to 35 s.", "r²SCAN single point with band energies (105 atoms, 1 k-point, bands at 2 k-points): 21 s on 16 vCPUs (AMD EPYC).", "The learned potential PET-MAD, first guess at the structure, which DFT may not use (5 atoms): 8 s on 4 vCPUs (AMD EPYC).", "The learned potential PET-MAD, relaxations of the shaken end members, with the choice of their supercell (105 atoms): 6.5 min on 4 vCPUs (AMD EPYC).", "HSE06 single point with band energies, 4 runs (5 atoms, bands at 2 k-points): from 7 s (5×5×5 k-mesh) to 12 s (21 k-points) on 16 vCPUs (AMD EPYC), summing to 35 s.", "icet and the learned potential PET-MAD, search for a special quasirandom structure, and its relaxation to start DFT from (105 atoms): 82 s on 4 vCPUs (AMD EPYC).", "r²SCAN+SOC single point with band energies, 2 runs (5 atoms, 21 k-points, bands at 2 k-points): 6 to 9 s each on 4 vCPUs (AMD EPYC).", "HSE06 single point with unfolded bands (105 atoms, 1 k-point, bands at 2 k-points): 19 min on 16 vCPUs (AMD EPYC).", "Together these used 6.4 vCPU-hours.", "Its runs, timed or not, include those on its pure end members."]}}